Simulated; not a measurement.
{"title": "ClF₃ breaking its Cl–F bond, on bare Ru(10-10)", "sort": "an etchant's dissociation", "process": "chemical etching, by neutral molecules or atoms in a vacuum, with no ions, light or solvent", "equation": "the surface + ClF₃(g) → Cl (on 2 Ru) + F (on 1 Ru) + 2 F (each on 2 Ru)", "notation": "A star marks an atom that is bound to the rest of the solid, a dot a dangling bond, and (g) one molecule or atom in the gas.", "surface": "bare Ru(10-10).", "molecules": ["ClF₃, chlorine trifluoride"], "series": [{"series": "A molecule breaks one of its bonds on a bare surface (the surface: bare Ru(10-10))", "what_changes": "the etchant", "here": "ClF₃"}, {"series": "A molecule breaks one of its bonds on a bare surface (the etchant: ClF₃)", "what_changes": "the surface and its site", "here": "bare Ru(10-10)"}], "method": {"slab": "The slab was cut from the bulk crystal, with 8 atomic layers. The lowest 4 are held at the bulk's places. For this record DFT relaxed all but the 32 held atoms of the slab's 64 (Ru₆₄), in a periodic cell of 10.79 by 10.07 Å at 122° (0.92 nm²) that is 25 Å high.", "dft": "Plane-wave PAW DFT, with a cutoff of 570 eV (around which the plane waves fade out), a 3×3 mesh of k-points centred on Γ, Gaussian smearing of 0.2 eV and a dipole correction. Each gas is one molecule in a box, at the same cutoff. Structures were converged on r²SCAN+rVV10's own forces, to 0.03 eV/Å unless a doubt says otherwise, by our optimiser, in which a learned potential only chooses the next point. Each energy is then a single point with a search for lower electronic states, magnetic ones included. The values in rev-vdW-DF2 and RPBE are such single points on r²SCAN+rVV10's structures, and not those methods' own minima or saddles. RPBE has no dispersion term, so can put a state that dispersion binds, as it does a large adsorbed molecule, far too high.", "search": "Paths were searched with the potential PET-MAD (PET-MAD-S 1.6, learned from r²SCAN without spin), with D3(BJ) added. From 12 choices of reacting atoms it relaxed 80 poses with the bonds half made, tried to climb from 5 of them to saddles, and drove the bonds from 10 other starts, and found 10 paths, repeats included. The choices were of these sorts: with only F drawn to Ru; with F drawn to Ru and Cl to Ru. One of the lowest paths was then tried in DFT. A lower path, or another reaction altogether, may exist. Any barrier between the gas and the path's start wasn't searched for in DFT. Beside those counts, a second search from 20 new starts, with another learned potential, offered DFT no further path. The lowest product was sought from poses of the whole gas, and then by 873 relaxations in another learned potential, with the fragments set down at random sites or as in like cases' products. DFT relaxed 1 of the forms that those searches gave. The times that are listed leave out those searches' runs on the potentials.", "zero_point_terms": "They are harmonic, from the vibrations of 5 atoms at and around the reacting bonds, with all the others held."}, "known_errors": ["This sort of step hasn't been checked against measurements. Where 17 saddles from the same search were set against experiments, mostly for small molecules on silicon and metals, r²SCAN+rVV10's energy from the gas was off by 0.38 eV on average (70% of their mean size), and too low in 16. In a related check of 14 measured bonds of H, O, Cl and I atoms to metals, r²SCAN+rVV10 overbound by a mean 12% (28% in the four with a halogen), where RPBE erred by 5%.", "In a random 44 steps with a whole barrier, a harder search from another seed moved that by a mean 0.04 eV (3%), and lowered no highest saddle by over 0.05 eV, but in two it found only a barrier 0.3 or 0.5 eV (5 or 48%) higher. Of eight with a partial or stray path, it lowered one by 1.05 eV (75% of those barriers' mean). Of 11 with no barrier, it gave a saddle in one. ", "Energies are electronic ones, extrapolated to no smearing, with no zero-point, thermal or entropy terms and no spin–orbit coupling. They hold for this slab and coverage, and the slab's size wasn't varied for this case."], "doubts": ["Some of these results are doubtful; see the notes after them."], "reacting_bonds": {"mechanism_searched": "One Cl–F bond parts. The halves were drawn towards open atoms of the surface, but are free to end anywhere, or to part further.", "site_and_mechanism": "with only F drawn to Ru", "bonds_to_break": ["F67–Cl65"], "pairs_that_the_search_drew_together": ["Ru49–F67"]}, "outcome": "No barrier was found along this path. DFT followed it downhill to the reacted state. It starts 2.12 eV below the reactants apart, with the gas's nearest atom 2.1 Å from one of the surface's. The lowest product found with the same fragments as the path's end is Cl (on 2 Ru) + 3 F (each on 2 Ru). A separate search gave no usable product with just one of the gas's bonds parted.", "values": [{"quantity": "barrier from the path's start to its end", "definition": "No saddle was found, in r²SCAN+rVV10. The other methods didn't test that.", "eV": {"r²SCAN+rVV10": 0.0}}, {"quantity": "reaction energy", "definition": "The energy of the path's end less that of the reactants apart. It's negative where the step releases energy. The product is the minimum in which this path ends, and may not be the lowest.", "eV": {"r²SCAN+rVV10": -10.49, "rev-vdW-DF2": -9.68, "RPBE": -8.75}, "agreement": "The slab's 2 methods with dispersion agree on the sign, and span 0.81 eV, or 8% of r²SCAN+rVV10's value. RPBE, without dispersion, has the same sign as r²SCAN+rVV10.", "zero_point_term_to_add_eV": {"r²SCAN+rVV10": -0.02}}, {"quantity": "reaction energy to the lowest product found", "definition": "The energy of splitting into the same fragments, to the lowest product of a separate search over sites and conformers, which a learned potential proposed and DFT relaxed. No path to that product was calculated. This case's series take this value. In it Cl65 is bonded to Ru64 and Ru58; F66 is bonded to Ru62 and Ru60; F67 is bonded to Ru63 and Ru57; F68 is bonded to Ru61 and Ru59.", "eV": {"r²SCAN+rVV10": -11.13, "rev-vdW-DF2": -10.3, "RPBE": -9.33}, "agreement": "The slab's 2 methods with dispersion agree on the sign, and span 0.83 eV, or 7% of r²SCAN+rVV10's value. RPBE, without dispersion, has the same sign as r²SCAN+rVV10."}], "notes": ["In rev-vdW-DF2 the atoms' moments differ much from r²SCAN+rVV10's in the surface before the step and the path's end.", "In RPBE the atoms' moments differ much from r²SCAN+rVV10's in the surface before the step and the path's end."], "states": {"about": "All of these are r²SCAN+rVV10's, unless a key names another method. An atom's number is its place in the cell, and a bonded neighbour is any atom within about 1.3 times the sum of the covalent radii, which at a saddle can be a mere contact. Energies count from the surface before the step, with any arriving gas far away. Atoms' moments are Hirshfeld's. Where a molecule has no bound empty level, its LUMO is a state of its box. A d band's centre is taken from 10 eV below the Fermi level to 5 eV above. The dipole is the whole cell's, and is positive where its positive end is on top.", "in_order": [{"state": "the surface before the step", "is": "a minimum", "bonded_neighbours_Å": {"Ru49": "10 Ru at 2.61 to 2.70"}, "bader_charges_e": {"Ru49": -0.03}, "moments_muB": {"cell": 0.0, "Ru49": 0.0}, "work_function_eV": 4.86, "d_band_centres_from_the_fermi_level_eV": {"Ru49": -1.85}, "cell's_moment_by_method_muB": {"r²SCAN+rVV10": 0.0, "rev-vdW-DF2": 0.0, "RPBE": 0.0}, "dipole_e_Å": 0.01}, {"state": "the arriving gas", "is": "a molecule of ClF₃", "lengths_Å": {"F67–Cl65": 1.61}, "bonded_neighbours_Å": {"Cl65": "F67 1.61, F66 1.71, F68 1.71", "F67": "Cl65 1.61"}, "bader_charges_e": {"Cl65": 1.31, "F67": -0.37}, "homo_lumo_gap_eV": {"r²SCAN+rVV10": 3.45}}, {"state": "the path's start", "is": "no minimum, but the point from which DFT's free relaxation began, as the potential's search placed it", "energy_eV": -2.12, "lengths_Å": {"F67–Cl65": 4.32, "Ru49–F67": 4.19}, "other_bonds_since_the_reactants": "Ru57–F67 formed"}, {"state": "the path's end", "is": "a minimum", "energy_eV": -10.49, "lengths_Å": {"F67–Cl65": 4.09, "Ru49–F67": 3.53}, "bonded_neighbours_Å": {"Ru49": "10 Ru at 2.60 to 2.71", "Cl65": "Ru64 2.34, Ru58 2.41", "F67": "Ru57 1.89"}, "bader_charges_e": {"Ru49": 0.03, "Cl65": -0.42, "F67": -0.6, "sum over the atoms from the gas": -2.27}, "moments_muB": {"cell": -1.05, "Ru49": -0.01, "Cl65": 0.02, "F67": 0.03}, "work_function_eV": 5.87, "dipole_e_Å": -0.49, "other_bonds_since_the_reactants": "Ru57–F67, Ru58–Cl65, Ru58–F68, Ru60–F66, Ru60–F68, Ru62–F66 and Ru64–Cl65 formed, and Cl65–F66 and Cl65–F68 parted"}]}, "structures": {"about": "Positions in Å of the reacting groups and the atoms that hold them, with the vacuum along +z. The minima and saddles are r²SCAN+rVV10's. The slab is periodic in its plane, so two bonded atoms may be printed a cell apart.", "the path's start": "Ru49 4.06 5.34 13.05; Ru57 5.38 7.43 14.08; Ru58 8.09 3.19 13.71; Ru60 10.78 3.19 13.71; Ru62 2.69 3.20 13.73; Ru64 5.40 3.20 13.73; Cl65 4.15 3.93 17.79; F66 13.22 3.42 17.52; F67 5.66 7.64 16.16; F68 5.81 4.48 18.03", "the path's end": "Ru49 4.04 5.30 12.99; Ru57 5.39 7.48 13.77; Ru58 7.99 3.20 13.87; Ru60 10.90 3.18 13.84; Ru62 2.68 3.20 13.72; Ru64 5.39 3.19 13.72; Cl65 6.51 3.29 15.77; F66 12.31 3.18 15.42; F67 5.35 7.22 15.64; F68 9.50 3.10 15.32"}, "notes_on_the_results": {"doubts": ["In r²SCAN+rVV10 this slab is slightly lower with weak magnetic moments, which are probably an artefact of the functional.", "The program warned of the electronic state or energy of the lowest product (unconfirmed state).", "By the path's end, Cl65–F66 and Cl65–F68 parted too. The search didn't ask for that, and the energies include it.", "The program warned of the electronic state or energy of the path's start (unconfirmed state)."]}, "run_times": ["search for the step's paths with the learned potential PET-MAD and D3(BJ) (68 atoms): 614 s on 16 vCPUs (Intel Xeon).", "starts for a second search with the learned potential PET-MAD and D3(BJ) (68 atoms): 260 s on 8 vCPUs (AMD EPYC).", "searches for saddles and their ends with a learned potential, and not DFT (68 atoms): 3 s on one shared H100.", "r²SCAN+rVV10 relaxation, with the learned potential PET-MAD choosing the steps, 3 runs (64 to 68 atoms): 124 to 1,617 s each on 16 vCPUs (AMD EPYC, AMD EPYC 9755, Intel Xeon).", "r²SCAN+rVV10 single point, with a search for lower electronic states, 5 runs (64 to 68 atoms): 2,446 to 5,005 s each on 16 vCPUs (AMD EPYC, AMD EPYC 9755, Intel Xeon).", "r²SCAN+rVV10 relaxation of a molecule in the DFT code, with the learned potential PET-MAD choosing the steps (4 atoms): 16 s on 8 vCPUs (AMD EPYC).", "r²SCAN+rVV10 single point of a molecule in the DFT code, with a search for lower electronic states (4 atoms): 16 s on 8 vCPUs (AMD EPYC).", "r²SCAN+rVV10 search for saddles and their ends in the DFT code, with the learned potential PET-MAD choosing the steps (68 atoms): 8,245 s on 16 vCPUs (Intel Xeon 6975P-C).", "rev-vdW-DF2 single point, with a search for lower electronic states, 3 runs (64 to 68 atoms): 539 to 796 s each on 16 vCPUs (Intel Xeon, Intel Xeon 6975P-C).", "RPBE single point, with a search for lower electronic states, 3 runs (64 to 68 atoms): 553 to 589 s each on 16 vCPUs (Intel Xeon, Intel Xeon 6975P-C).", "rev-vdW-DF2 single point of a molecule in the DFT code, with a search for lower electronic states (4 atoms): 15 s on 8 vCPUs (AMD EPYC).", "RPBE single point of a molecule in the DFT code, with a search for lower electronic states (4 atoms): 6 s on 8 vCPUs (AMD EPYC).", "r²SCAN+rVV10 force constants by finite differences in the DFT code, 2 runs (64 to 68 atoms): 2,776 to 9,427 s each on 16 vCPUs (Intel Xeon).", "r²SCAN+rVV10 force constants by finite differences in the DFT code (4 atoms): 137 s on 8 vCPUs (Intel Xeon)."]}